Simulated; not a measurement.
{"formula": "Mg2SiO4", "space_group": "Pnma", "property": "the elastic constants, and the bulk, shear and Young's moduli", "method": {"name": "small strains, starting from the crystal as relaxed in r²SCAN", "program": "our DFT code", "run_in": "r²SCAN", "as_run": ["Our DFT code strained the relaxed crystal, in r²SCAN."], "in_general": "The cell is strained slightly along each independent direction, its atoms are relaxed, and the elastic constants are read from the stresses, in the ground state's own method and magnetic order. The moduli are Hill's means for a dense polycrystal at 0 K. They say how a perfect crystal gives at first, and nothing of when it yields or breaks. Our DFT code, VASP or ABINIT gives the forces and stresses, and our own scripts fit the constants to them. Outside our DFT code they also relax the atoms, and they correct VASP's stress for its cutoff."}, "notes": ["Our DFT code strained the relaxed crystal, in r²SCAN."], "structure": {"cell": {"a": 10.183, "b": 5.974, "c": 4.752}, "sites": [["Mg", "4a", 0, 0, 0], ["Mg", "4c", 0.2233, 0.25, 0.4911], ["Si", "4c", 0.4062, 0.25, 0.9259], ["O", "4c", 0.0535, 0.25, 0.722], ["O", "4c", 0.4084, 0.25, 0.266], ["O", "8d", 0.163, 0.5326, 0.2765]], "relaxed_in": "r²SCAN", "starting_structure": "a measured one from the Crystallography Open Database"}, "values": {"bulk_modulus_in_GPa": 132, "shear_modulus_in_GPa": 84, "Young's_modulus_in_GPa": 208}, "notes_on_the_results": {"notes": ["Elastic constants in GPa (atoms relaxed under strains of about 1%, x along a and y in the plane of a and b): C₁₁ = 206, C₁₂ = 73.4, C₁₃ = 69.0, C₂₂ = 240, C₂₃ = 70.7, C₃₃ = 334, C₄₄ = 84.1, C₅₅ = 83.8, C₆₆ = 69.7.", "A polycrystal, by Hill's mean: bulk modulus 132 GPa, shear modulus 83.8 GPa, Young's modulus 208 GPa, Poisson's ratio 0.24."]}, "run_times": {"this_calculation": ["Our DFT code, r²SCAN relaxation in a fixed cell for the elastic constants, 7 runs (28 atoms, 90 k-points): from 19 s to 81 s (both of those: 5 steps) on 16 vCPUs, summing to 4.0 min."]}}